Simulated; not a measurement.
{"formula": "Dy2O3", "space_group": "Ia-3", "property": "point defect", "of": {"defect": "Ge on Dy's site", "site": ["Dy", "8a", 0, 0, 0]}, "method": {"name": "DD-RSH-CAM supercell at one k-point, with the atoms relaxed from where r²SCAN left them after a search in PBEsol, and corrected for its size, with r²SCAN's changes of energy in a larger supercell of 160 atoms", "program": "VASP 6.6.1, with our DFT code for the band gap and the permittivities, and pydefect 0.10.1 for the correction", "known_error": "Seventeen donors' levels were 0.19 eV from measured ones on average, but the six deeper than 0.1 eV were 0.4 off and the worst 1.7; those tests had no larger supercell and no relaxation in the hybrid. This method failed a later check on impurities of many sorts, though it would have passed without the cases in Ge. It missed 6 of 24 measured levels, and we allowed at most a fifth. With each missed one put at a band edge, it was off by 19% of the gap on average, and a guess of mid-gap by 28%. That leaves out 82 more, which it hadn't settled or hadn't been run for. Of the 17 in hosts other than Ge it missed 3, and was off by 14%, against that guess's 25%."}, "notes": ["Only the nearest neighbours are listed, so longer bonds may be left out. An element's sites are numbered in the order in which the structure lists them.", "In our tests on nine oxides of Zn, Cd or main-group metals, DD-RSH-CAM's gap was always wider than the measured one, by 0.7 eV on average. So this gap may be too wide, and levels may lie nearer one edge or both than is given.", "The remaining notes are on the crystal's structure and ground state.", "Dy is calculated as trivalent, with its 4f electrons held in the core, so their moment and levels are left out. Its PAW file is pslibrary's, regenerated with an added f projector that was set by agreement with VASP.", "The gap in r²SCAN is usually too narrow, but the 4f levels that are left out, above all Pr's and Tb's, can really lie inside a wide gap, and make the real one narrower still."], "caution": "The crystal's structure or ground state is in some doubt; see the notes after the results.", "structure": {"cell": {"a": 10.598}, "sites": [["Dy", "8a", 0, 0, 0], ["Dy", "24d", 0.2825, 0, 0.25], ["O", "48e", 0.0986, 0.141, 0.6295]], "relaxed_in": "r²SCAN", "starting_structure": "a calculated one from the Materials Project"}, "values": {"host_band_gap_eV": 6.91, "stable_charges": [1, -1], "transition_levels": [{"charges": "+1/-1", "above_valence_band_eV": 4.43, "below_conduction_band_eV": 2.48}]}, "ground_state": {"method": "r²SCAN", "program": "our DFT code", "energy_above_hull_meV_per_atom": 0, "magnetic_order_without_4f_moments": "none"}, "notes_on_the_results": {"notes": ["Charges from +1 to −1 were calculated, in a supercell of 80 atoms whose images lie 10.6 Å apart. There, at one mean-value k-point, away from Γ, VASP relaxed 24 defect structures with PBEsol, and then, with r²SCAN, the best at each charge that the defect held. A relaxation stops, often at its first step in the second functional, once it is predicted to gain under 4 meV more in the first or 8 meV in the second, and that gain is counted. One that runs out of steps may have up to 50 meV left. The size correction (after Kumagai and Oba) uses a static permittivity of 12.8. Each of two sites of Dy had its own search through the charges. The numbers here are for the site Dy1, on which the defect costs least in r²SCAN, to within 0.05 eV, at a charge of −1.", "VASP then relaxed the perfect cell and three of the defect's structures in DD-RSH-CAM, on the same lattice. The perfect cell's atoms moved by up to 0.02 Å, which gained 0.08 eV, and the defect's structures were given the same moves beforehand. The valence-band top is the perfect cell's highest level, moved by r²SCAN's step from its k-point to the true top. The gap of 6.91 eV is DD-RSH-CAM's by our DFT code on r²SCAN's structure, plus the 0.02 eV by which relaxing widened it at the cell's k-point. The 4f electrons of Dy are held in the core, so any band edge, level or trapping that they would bring is left out. DD-RSH-CAM's share of exact exchange falls from 100% at short range to 26% at long range, which is the inverse of the crystal's electronic permittivity, and is half way between at 0.4 Å.", "With r²SCAN, VASP also relaxed the states that are stable or nearly so in a larger supercell, of 160 atoms whose images lie 15.0 Å apart, and corrected them likewise. That changed their energies by −0.02 eV at +1, 0.00 eV at 0 and 0.00 eV at −1. DD-RSH-CAM wasn't run in that cell, and its energies at those charges are given the same changes.", "As the Fermi level rises through the gap, the defect's charge goes from +1 to −1. (+1/−1) lies 4.43 eV above the valence-band top and 2.48 eV below the conduction-band bottom. It takes more than one electron at once (negative U), and there the charge 0 lies 0.37 eV higher.", "Counting from the valence-band top, the study from r²SCAN's energies, in HSE06's gap of 5.5 eV, has (+1/−1) at 3.55 eV. That puts (+1/−1) 1.93 eV below HSE06's conduction-band bottom.", "At a charge of +1, it has 6 O at 1.97 Å, where Dy had 6 O at 2.28 Å. At a charge of −1, it has 3 O at 1.94 to 2.03 Å, where Dy had 6 O at 2.28 Å (of which 3 O are now 2.93 to 3.07 Å away), and lies 0.4 Å off the site.", "The defect's own relaxation in DD-RSH-CAM gained 0.06 eV at +1, 0.66 eV at 0 and 0.22 eV at −1.", "The following capture's numbers are only for information, and aren't settled, since one of its two states isn't counted as stable. At a charge of −1 the defect can capture a hole from the valence-band top, which frees 4.06 eV. The atoms then move, by 2.6 amu^½ Å in mass-weighted distance, and give 1.45 eV to phonons, so the emission peaks at 2.61 eV. Of that relaxation, 0.34 eV is the correction for the cell's size, mostly for the ions' polarisation beyond it. The motion and its forces are only those within the cell. By the forces that set off that motion, the phonons' mean energy is 56 meV, and so the Huang–Rhys factor is 26. That makes the band 0.67 eV wide at half its height in the cold, and 0.75 eV at 300 K. The two states' parabolas cross 1.2 eV up, which is the classical barrier to capture without light. Any error in DD-RSH-CAM's gap passes into these energies. This capture is at the level (0/−1), 4.06 eV above the valence-band top and 2.85 eV below the conduction-band bottom. That isn't among the levels above, since the state at a charge of 0 misses being stable by 0.37 eV where it comes nearest. In that state, with one unpaired electron and 47% of the atoms' spin on one Ge, it has 3 O at 1.83 Å, where Dy had 6 O at 2.28 Å (of which 3 O are now 2.82 to 2.98 Å away), and lies 0.5 Å off the site.", "The levels on the other site are only for information, and are from r²SCAN's energies in the first supercell, counted from HSE06's valence-band top. On Dy2 it costs 0.01 eV less in mid-gap, and has (+1/−1) at 3.62 eV.", "The functionals r²SCAN, HSE06 and DD-RSH-CAM agree that this defect can turn positive (a donor level) or negative (an acceptor level), and that it is stable at a charge of +1 and −1. A level counts here however deep it is, and needn't dope the crystal. The one level that can be compared is (+1/−1): r²SCAN, HSE06 and DD-RSH-CAM put it 65%, 64% and 64% of the way up their gaps, and differ by 1% of the gap. These results aren't independent: each hybrid starts from r²SCAN's structures and spins and tries no other charge, and r²SCAN takes HSE06's band edges.", "The remaining notes are on the crystal's structure and ground state.", "Only estimates put some other structures of this formula higher, so one may still be lower. They rest partly on a stored DFT result in VASP's r²SCAN+rVV10, shifted by a fit to the scale of our DFT code's r²SCAN, and partly on a structure that a learned potential relaxed, and DFT didn't."]}, "run_times": {"this_property": ["Our DFT code, r²SCAN DFPT permittivity and Born charges with their ground state (40 atoms, 3×3×3 k-mesh): 87 s on 16 vCPUs (AMD EPYC).", "Our DFT code, RPA@r²SCAN dielectric matrix at one q-point with its ground state (40 atoms, 1 k-point, 2,483 empty bands, 100 eV screening cutoff): 50 s on 16 vCPUs (AMD EPYC).", "Our DFT code, DD-RSH-CAM single point (40 atoms, 2×2×2 k-mesh): 90 s on 16 vCPUs (AMD EPYC).", "Our DFT code, DD-RSH-CAM's screened stand-in single point with band energies (40 atoms, 2×2×2 k-mesh, bands at 2 k-points): 3.1 min on 16 vCPUs (AMD EPYC).", "Our DFT code, r²SCAN single point (40 atoms, 3×3×3 k-mesh): 10 s on 4 vCPUs (AMD EPYC).", "Our DFT code, HSE06 single point with band energies (40 atoms, 2×2×2 k-mesh, bands at 2 k-points): 2.6 min on 16 vCPUs (AMD EPYC).", "Our DFT code, r²SCAN single point with band energies (40 atoms, 32 k-points, bands at 4 k-points): 18 s on 4 vCPUs (AMD EPYC).", "Our DFT code, r²SCAN DFPT Γ-point phonons, permittivity and Born charges with their ground state (40 atoms, 3×3×3 k-mesh): 9.3 min on 16 vCPUs (AMD EPYC).", "pydefect, finite-size charge corrections, 27 runs: 2 to 3 s each on 4 vCPUs (AMD EPYC), summing to 66 s.", "Its runs, timed or not, include those on the perfect crystal, and the semilocal search for the defect's structures."]}}